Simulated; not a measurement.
{"formula": "RbHgRhF6", "space_group": "P312", "property": "band gap", "method": {"name": "HSE06, without phonons or spin–orbit coupling, but for the values that name the coupling", "program": "dft", "known_error": "In our tests on 13 compounds of Ru, Rh or Os without moments, to which it gave under 2.3 eV, HSE06's gap was always wider than the measured one, by 0.35 eV on average."}, "notes": ["If this gap lies between the filled and the empty d levels of Rh, excitations within that shell can absorb light far below it.", "The change that spin–orbit coupling makes to the gap is from HSE06 made self-consistent with it."], "values": {"band_gap_eV": 3.55, "gap_type": "indirect", "valence_top_at": "L", "conduction_bottom_at": "Γ", "least_direct_gap_eV": 3.63, "least_direct_gap_at": "Γ", "band_gap_with_spin_orbit_eV": 3.42, "least_direct_gap_with_spin_orbit_eV": 3.53}, "structure": {"cell": {"a": 5.828, "c": 5.783}, "sites": [["Rb", "1a", 0, 0, 0], ["Hg", "1d", "1/3", "2/3", 0.5], ["Rh", "1f", "2/3", "1/3", 0.5], ["F", "6l", 0.3885, 0.0445, 0.6878]], "relaxed_in": "r²SCAN", "starting_structure": "a calculated one from the Alexandria database"}, "ground_state": {"method": "r²SCAN", "program": "dft", "energy_above_hull_meV_per_atom": 6, "band_gap_eV": 1.98, "band_gap_with_spin_orbit_eV": 1.88, "magnetic_order": "none"}, "run_times": {"this_property": ["HSE06 single point (9 atoms, 4×4×4 k-mesh): 11 s on 16 vCPUs (AMD EPYC).", "HSE06 single point with band energies (9 atoms, 3×3×3 k-mesh, bands at 2 k-points): 12 s on 16 vCPUs (Intel Xeon).", "HSE06+SOC single point with band energies (9 atoms, 3×3×3 k-mesh, bands at 2 k-points): 77 s on 16 vCPUs (AMD EPYC).", "Together these used 27 vCPU-minutes."]}}